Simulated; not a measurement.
{"formula": "LiDyO2", "space_group": "Pnma", "property": "band gap", "method": {"name": "HSE06, without phonons or spin–orbit coupling", "program": "our DFT code"}, "notes": ["HSE06's band edges were sought on its k-mesh, at points where the ground state's bands lie at or near their edges, and where its own levels pointed to a narrower gap. So a place that symmetry doesn't fix is usually taken from those bands, and is only rough.", "Real 4f levels can lie within the gap, and absorb light below it.", "Coordinates of k are in the reciprocal axes of the conventional cell.", "The remaining notes are on the crystal's structure and ground state.", "Dy is calculated as trivalent, with its 4f electrons held in the core, so their moment and levels are left out. Its PAW file is pslibrary's, regenerated with an added f projector that was set by agreement with VASP."], "caution": "The crystal's structure or ground state is in some doubt; see the notes after the results.", "structure": {"cell": {"a": 11.147, "b": 3.366, "c": 5.266}, "sites": [["Li", "4c", 0.0665, 0.25, 0.0962], ["Dy", "4c", 0.3597, 0.25, 0.0457], ["O", "4c", 0.0266, 0.25, 0.7421], ["O", "4c", 0.2049, 0.25, 0.3056]], "relaxed_in": "r²SCAN", "starting_structure": "a calculated one from the Materials Project"}, "values": {"band_gap_eV": 6.29, "gap_type": "indirect, but nearly direct", "valence_top_at": "near k = (0, 0, 0.13)", "conduction_bottom_at": "Γ", "least_direct_gap_eV": 6.31, "least_direct_gap_at": "Γ"}, "ground_state": {"method": "r²SCAN", "program": "our DFT code", "energy_above_hull_meV_per_atom": 0, "band_gap_eV": 5.31, "magnetic_order_without_4f_moments": "none"}, "notes_on_the_results": {"notes": ["At their nearest, the two edges' k-points lie 0.16 Å⁻¹ apart.", "The remaining notes are on the crystal's structure and ground state.", "Learned potentials relaxed some other structures of this formula and put them higher, and DFT didn't calculate them, so one may still be lower."], "on_the_method": {"known_error": "In our tests on 19 crystals other than halides to which it gave over 6 eV, HSE06 missed the measured gap, mostly an edge of absorption, by 0.65 eV on average, and was usually too narrow."}}, "run_times": {"this_property": ["Our DFT code, HSE06 single point with band energies (16 atoms, 24 k-points, bands at 6 k-points): 55 s on 16 vCPUs (AMD EPYC)."]}}